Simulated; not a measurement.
{"formula": "In2V2O7", "space_group": "Cm", "property": "surface energy and band edges", "of": {"face": "(1 1 0)", "terminations": ["O, with O at 0.15 Å and In at 0.59 Å beneath it as cut", "O, with O at 0.17 Å and In at 0.59 Å beneath it as cut"]}, "method": {"name": "r²SCAN+U (U = 1 eV on V) on a slab", "program": "dft"}, "notes": ["The cut breaks 14.1 In–O (2.17 to 2.22 Å) and 7.0 V–O (2.23 to 2.26 Å) bonds per nm², for the two new faces together.", "The slab's two sides differ, so its energy and stress are their means, and any pair of numbers is in the order of the terminations.", "In the slab, the orbitals that have a U started from the crystal's own filling. The free atoms were slightly shaken. The outer ions' other fillings weren't searched, and one may lie lower.", "The slab is bare and stoichiometric. A learned potential (PET-OMat) chose its cut and starting positions, from which r²SCAN+U relaxed it, with its middle held.", "The remaining notes are on the crystal's structure and ground state.", "The crystal's structure is within 0.1 Å of space group C2/m.", "r²SCAN+U can choose the wrong magnetic order, or give one to a crystal that really has none.", "A U can give moments to a compound with one d electron that really has none, as it does the metal SrVO₃, and VO₂, whose ions really pair.", "With a U, an order of the d orbitals can distort a crystal far more than it really does."], "caution": "Some of these results are doubtful; see the notes after them.", "values": {"mean_surface_energy_J_per_m2": null, "ionisation_energy_eV": null, "electron_affinity_eV": null}, "structure": {"cell": {"a": 6.355, "b": 9.128, "c": 5.142, "beta": 100.13}, "sites": [["In", "4b", 0, 0.187, 0], ["V", "2a", 0.2478, 0, 0.6016], ["V", "2a", 0.7478, 0, 0.397], ["O", "2a", 0.0725, 0, 0.2741], ["O", "2a", 0.5008, 0, 0.5006], ["O", "2a", 0.9277, 0, 0.7229], ["O", "4b", 0.2301, 0.3325, 0.2127], ["O", "4b", 0.2712, 0.1662, 0.7982]], "relaxed_in": "r²SCAN+U (U = 1 eV on V)", "starting_structure": "a calculated one from the Alexandria database", "slab": {"atoms": 44, "thickness_A": 10.3, "surface_cell": {"a": 5.14, "b": 11.12, "gamma": 84.2}}}, "ground_state": {"method": "r²SCAN+U", "program": "dft", "energy_above_hull_meV_per_atom": 26, "magnetic_order": "ferromagnetic", "kind_of_order_is_decided_in_this_method": false}, "notes_on_the_results": {"notes": ["The slab, or the cell that it's set against, may not have kept the crystal's state of spins and orbitals. So its figures are unreliable, and none is given as a value.", "The remaining notes are on the crystal's structure and ground state.", "The crystal's relaxation began in space group C2/m with 11 atoms in the primitive cell, and didn't keep that symmetry.", "The magnetic order is undecided, since the lowest states are too close to rank with confidence.", "The gap depends on the order: in r²SCAN+U and on the same k-points, another state, with opposed spins and no net moment, has a gap that is 0.28 eV wider."], "on_the_method": {"known_error": "None applies, since it gives no value."}}, "run_times": {"this_property": ["The learned potential PET-OMat, first guess at the structure, which DFT may not use (11 atoms): 9 s on 4 vCPUs (AMD EPYC).", "The learned potential PET-OMat, screening and relaxations of candidate slabs, 4 runs (at most 96 atoms): from 91 s (1 face) to 8.0 min (14 faces) on 16 vCPUs (AMD EPYC), summing to 14 min.", "r²SCAN+U relaxation in a fixed cell, 14 runs (spin-polarised): from 26 s (11 atoms, 216 k-points, 7 steps) to 9.5 min (110 atoms, 8 k-points, cell with vacuum, 11 steps) on 16 vCPUs (AMD EPYC), summing to 42 min.", "r²SCAN+U single point, 24 runs (spin-polarised): from 15 s (22 atoms, 12 k-points, cell with vacuum) to 21 min (110 atoms, 40 k-points, cell with vacuum) on 16 vCPUs (AMD EPYC), summing to 77 min.", "r²SCAN+U single point with band energies, 4 runs (spin-polarised, cell with vacuum): from 1.9 min (33 atoms, 36 k-points, bands at 38 k-points) to 10 min (110 atoms, 18 k-points, bands at 22 k-points) on 16 vCPUs (AMD EPYC), summing to 17 min.", "r²SCAN+U single point with band energies, 2 runs (11 atoms, bands at 1 k-point, spin-polarised): 12 s (48 k-points) and 24 s (144 k-points) on 4 vCPUs (AMD EPYC).", "HSE06 single point with band energies (11 atoms, 48 k-points, bands at 4 k-points, spin-polarised): 98 s on 16 vCPUs (Intel Xeon).", "HSE06 single point, 2 runs (12 k-points, spin-polarised, cell with vacuum): 14 min (22 atoms) and 39 min (33 atoms) on 16 vCPUs (AMD EPYC).", "Together these used 55 vCPU-hours.", "These runs were for 5 cuts of its faces together."]}}